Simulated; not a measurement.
{"step": "Al(CH3)2BrCl* → Al(CH3)2Cl* + Br*", "face": "Al₃Sc(111)", "about": "Part of a network of reactions for the thermal atomic layer deposition of Al3Sc on itself. The slab was cut from the crystal at rev-vdW-DF2's lattice (a = 4.094 Å), and is 7.3 Å thick, with its lowest 50% of atoms held and Al and Sc outermost. In rev-vdW-DF2 it had the lowest surface energy of 9 endings of 5 low-index faces that aren't polar, each in its smallest cell, at chemical potentials midway between those of the film's equilibria with its two neighbouring solids. In rev-vdW-DF2's tests of this slab with Cl, CO and an adatom, a finer k-mesh than the energies' moved an energy of adsorption by up to 0.03 eV (2.3%), a wider cell (where the site was the same) by 0.04 eV (2.8%), and more held layers by 0.11 eV (7.6%), where the percentages are of those energies' mean size.", "method": "Plane-wave PAW DFT in our DFT code. rev-vdW-DF2 made the structures and vibrations, from starts that learned potentials proposed, and r²SCAN+rVV10, optB88-vdW and RPBE are single points on those structures. optB88-vdW is close kin to rev-vdW-DF2, so their agreement shows little, and RPBE has no dispersion, so it binds large fragments too weakly. A star marks what is adsorbed. Each fragment is alone in its cell on a clean face, where a film that grows is crowded and rough. Energies are electronic, with no zero-point energy unless they say so. The slab is Al48Sc16, with its lowest 32 atoms held, in a cell of 1.16 nm² by 27.5 Å, with a dipole correction. Its k-mesh is 2×2 shifted for structures and 3×3 shifted for energies, which are extrapolated from a Gaussian smearing of 0.2 eV. Each energy had a search for lower electronic states. rev-vdW-DF2's also tested for a magnet, and the other methods have spin only where it found one. Wavenumbers are with the slab held still, so by the reduced mass the stretch of a bond to one of its atoms is too low, by up to about half where that atom is much the lighter. Reactants and products are each at their lowest found, and apart, from runs that aren't among those timed here. For a metal complex that any cycle doses, a whole silane, H2, O2, O3 and N2O, that is only among the forms in which it lands from the gas. Atoms count as bonded within 1.22 times the sum of their covalent radii plus 0.1 Å, and hollows of different stacking aren't told apart.", "search": "The learned potential PET-MAD began 18 scans and 40 guesses with the bonds half made, and refined the lowest, which it also tried at 24 other places. Another learned potential climbed from 32 copies of the lowest tops. DFT tried 3 of the lowest paths, and a lower one may exist. Moves between sites and conformers are taken to be faster than the step. One calculator jumped between all these structures, which is the likely cause of any warning on its trajectory's energy.", "known_errors": ["Against 15 barriers of small molecules on Ru, Rh, Ir and NiAl, derived from measurements (three are those of functionals that match molecular beams, one of them RPBE), the mean absolute error was 0.41 eV (46% of the mean size) in rev-vdW-DF2, 0.50 (55%) in r²SCAN+rVV10, 0.35 (39%) in optB88-vdW and 0.16 (18%) in RPBE. On average rev-vdW-DF2 put the 7 from the gas 0.56 eV (77%) too low, the 5 splittings on the surface 0.29 eV (31%) too low and the 3 recombinations 0.28 eV (22%) too high. In rev-vdW-DF2, 29 differences between them of over 0.2 eV (0.87 on average) were 58% off, and 86% had the right sign. So rev-vdW-DF2 missed our pass mark (0.2 eV and 25%, with differences under 50% off and 85% right in sign). RPBE met it. Trends between faces are barely tested. No measured case had a halogen, a precursor or a large ligand, or was on Mo or a silicide.", "In all 26 whole reactions that were checked against tabulated enthalpies (of metal halides, carbonyls and RuO₄), all four methods put the way from the gaseous precursor to the film too far uphill, by a mean 1.6 to 1.9 eV a molecule (47% to 57% of the mean size). Their spread doesn't show this error, and how it's shared among the steps is unknown.", "A random 162 steps were searched again on PET-MAD alone, about three times as hard and from another seed. In rev-vdW-DF2 its top was over 0.1 eV lower (about 14% of a typical barrier) in 24, and that much higher in 11. Only 10 of the lower ones were converged saddles that lead to the products, and those were at most 0.5 eV lower.", "As a test of the program alone, VASP made r²SCAN+rVV10 single points on the same structures for 1099 steps of smaller fragments without spin. Its barriers differed from our DFT code's by a mean 0.004 eV (0.6% of their mean size), and by at most 0.03."], "outcome": "The top is a saddle that was converged on DFT's forces, with a negative curvature along its mode. DFT relaxations from its two sides gave the structures before and after it. Those could stop at 0.05 eV/Å, so either may be a shelf and no true minimum.", "top_above_the_reactants_eV": {"rev-vdW-DF2": 0.08, "r²SCAN+rVV10": 0.09, "optB88-vdW": 0.1, "RPBE": 0.16, "range": "0.08 eV, 74% of their mean size (0.02 eV without RPBE)"}, "reaction_energy_eV": {"rev-vdW-DF2": -0.42, "r²SCAN+rVV10": -0.46, "optB88-vdW": -0.36, "RPBE": -0.31, "range": "0.15 eV, 39% of their mean size (0.10 eV without RPBE)", "signs": "agree"}, "rates": {"about": "By transition-state theory, at kT/h over the highest in free energy of the top and the two sides, with no tunnelling, diffusion or count of equivalent paths. Where two fragments meet, a constant is per site, and is to be multiplied by both coverages. The adsorbate's atoms vibrate harmonically on a rigid slab, with imaginary modes and those under 50 cm⁻¹ raised to that, which understates the entropy of what is loosely bound.", "°C": [200, 300, 400], "forward": {"rev-vdW-DF2_zero_point_change_to_the_top_eV": 0.0, "rev-vdW-DF2_prefactor_over_the_top_at_300_°C_per_s": "2.6e+12", "log10_rate_constant_per_s": {"rev-vdW-DF2": [11.6, 11.8, 11.9], "r²SCAN+rVV10": [11.5, 11.7, 11.8], "optB88-vdW": [11.4, 11.6, 11.7], "RPBE": [10.8, 11.1, 11.3], "range": [0.8, 0.7, 0.6], "range_without_RPBE": [0.2, 0.2, 0.2]}}, "backward": {"rev-vdW-DF2_zero_point_change_to_the_top_eV": 0.0, "rev-vdW-DF2_prefactor_over_the_top_at_300_°C_per_s": "5.8e+12", "log10_rate_constant_per_s": {"rev-vdW-DF2": [7.4, 8.4, 9.0], "r²SCAN+rVV10": [6.9, 8.0, 8.7], "optB88-vdW": [7.8, 8.7, 9.3], "RPBE": [7.8, 8.6, 9.3], "range": [0.9, 0.7, 0.6], "range_without_RPBE": [0.9, 0.7, 0.6]}}}, "in_rev-vdW-DF2": {"apart": {"Al(CH3)2BrCl*": "Br to 1 Sc; Cl to 1 Sc", "Al(CH3)2Cl*": "Al to 2 Al and 1 Sc; Cl to 1 Sc", "Br*": "Br to 2 Al and 1 Sc"}, "along_the_path": {"before": {"eV_against_the_top_on_the_structures_mesh": -0.07, "parting_Al1–Br2_Å": 2.58, "bonded": "Br to 1 Sc; Cl to 1 Sc"}, "top": {"eV_against_the_top_on_the_structures_mesh": 0.0, "parting_Al1–Br2_Å": 2.81, "bonded": "Br to 1 Al and 1 Sc; Cl to 1 Sc"}, "after": {"eV_against_the_top_on_the_structures_mesh": -0.35, "parting_Al1–Br2_Å": 3.5, "bonded": "Al to 1 Al and 1 Sc; Br to 1 Al and 1 Sc; Cl to 1 Sc"}}, "at_the_top": {"bonds_to_the_slab_Å": {"Br2–Sc(s)": [2.75], "Br2–Al(s)": [2.88], "Cl11–Sc(s)": [2.59]}, "own_bonds_Å": {"Al1–Br2": 2.81, "Al1–C3": 1.96, "Al1–C7": 1.95, "Al1–Cl11": 2.28}, "bader_charge_e": -0.82, "bader_charges_e": {"Al1": 2.22, "Br2": -0.76, "C3": -0.73, "C7": -0.72, "Cl11": -0.84}, "work_function_eV": {"clean": 4.43, "with_it": 4.38}, "d_band_centre_of_the_bonded_atoms_when_clean_eV": 1.95, "largest_move_of_a_slab_atom_Å": 0.22, "wavenumbers_cm-1": "52i 16i 29 41 50 54 90 97 127 144 149 155 161 204 318 549 597 641 687 700 704 1180 1184 1391 1395 1397 1402 2923 2929 2996 3002 3010 3016", "structure_Å": "Al1 0.00 0.00 3.40; Br2 -0.40 -2.51 2.19; C3 -1.89 0.45 3.65; H4 -2.12 0.39 4.72; H5 -2.57 -0.24 3.13; H6 -2.11 1.47 3.30; C7 1.31 -0.81 4.59; H8 0.90 -1.67 5.14; H9 2.20 -1.16 4.04; H10 1.66 -0.07 5.33; Cl11 1.08 1.83 2.57; Sc(s) -1.81 -3.13 -0.09; Al(s) 1.15 -3.25 -0.11; Sc(s) 1.05 1.86 -0.01"}}, "notes": ["Al(CH3)2Cl* is taken as it lands from the gas, with no full bond from its Al to the slab. A form with one may be much lower, and may be the one in which it lands on another face."], "run_times": ["a search for a fragment's poses with the learned potential PET-MAD (75 atoms): 514 s on 16 vCPUs (AMD EPYC).", "a search for a step's saddles with the learned potential PET-MAD (75 atoms): 1,219 s on 16 vCPUs (AMD EPYC).", "rev-vdW-DF2 search for a saddle and its ends in our DFT code, with the learned potential PET-MAD choosing the steps, 2 runs (75 atoms): 240 to 521 s each on 16 vCPUs (AMD EPYC).", "rev-vdW-DF2 relaxation of a slab in our DFT code (64 atoms): 17 s on 16 vCPUs (AMD EPYC).", "rev-vdW-DF2 single point on a slab in our DFT code, with a search for lower electronic states, 3 runs (64 to 75 atoms): 16 to 226 s each on 16 vCPUs (AMD EPYC).", "r²SCAN+rVV10 single point on a slab in our DFT code, with a search for lower electronic states, 2 runs (64 to 75 atoms): 78 to 87 s each on 16 vCPUs (AMD EPYC).", "optB88-vdW single point on a slab in our DFT code, with a search for lower electronic states, 2 runs (64 to 75 atoms): 23 to 30 s each on 16 vCPUs (AMD EPYC).", "RPBE single point on a slab in our DFT code, with a search for lower electronic states, 2 runs (64 to 75 atoms): 19 to 25 s each on 16 vCPUs (AMD EPYC).", "searches for saddles and their ends with a learned potential, and not DFT (75 atoms): 29 s on one shared H100.", "rev-vdW-DF2 force constants of an adsorbate by finite differences in our DFT code, 2 runs (75 atoms): 294 to 424 s each on 16 vCPUs (AMD EPYC)."]}